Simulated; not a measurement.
{"defect": "Cl in place of O", "place": "9.8 Å from the electrode's outer plane at interface 2, in the amorphous SiO₂", "stack": "amorphous SiO₂ between Ru(0001) electrodes with 1.1 more O per nm²", "series": ["Cl in place of O, in a stack of amorphous SiO₂ between Ru(0001) electrodes with 1.1 more O per nm², by its depth", "Impurities in place of O in the middle of the oxide, in a stack of amorphous SiO₂ between Ru(0001) electrodes with 1.1 more O per nm², by the element", "Cl in place of O in the middle of the oxide, for amorphous SiO₂ between electrodes, by the electrode"], "model": "The clean cell has 185 atoms and an area of 95 Å², with sides of 9.8 and 9.8 Å. It repeats the electrode and the oxide with no vacuum, so it's a shorted capacitor with two interfaces, whose outer planes of metal are 21.1 Å apart. The electrode is 5 atomic planes of hcp Ru(0001). It has r²SCAN's lattice. The oxide has 1 O atom beyond its formula for each interface. The learned potential PET-MAD melted the oxide and cooled it over 19 ps to its bulk's density, with springs that kept the electrode whole, the silica fully bonded and the layers from mixing. r²SCAN took the lowest of 2 such stacks, tried 14 local disturbances on it (none of the last round lowered it by over 0.06 eV), and relaxed its atoms and period. A later switch of two bonds lowered it by 0.7 eV, and is included. It is one model, and a real interface has many structures. A barrier comes from a straight line through the oxide's inner potentials, extended towards the metal, though in a glass they can bend. ", "method": "Plane-wave PAW DFT in our DFT code, with waves that fade out about a cutoff of 510 eV and end at 561, a shifted 2×2×1 k-mesh and 0.2 eV of Gaussian smearing, extrapolated to none. The meta-GGA r²SCAN and the screened hybrid HSE06 each relaxed all the atoms, and the meta-GGA LAK is a single point on r²SCAN's structures. Each functional's last run had a search for lower electronic states, and a free spin unless a note says otherwise. A hybrid gives the oxide the widest gap of these, and is the least suited to the metal. The learned potential PET-MAD relaxed 14 starts at this site. r²SCAN relaxed 2 of the resulting forms, and then the lowest with its ions moved as for a higher and a lower charge. HSE06 began from r²SCAN's lowest, from any near rival of another charge, and with those moves if a level lay near the Fermi level. Before r²SCAN's lowest form was chosen, another learned potential relaxed 64 distortions of the best so far, and r²SCAN relaxed 1 of the new forms that it gave. The lattice is the clean stack's. Every formation energy includes r²SCAN's step to a 4×4×1 mesh, which is −0.00 eV. The oxide's band edges are its bulk's in the same functional, lined up by the potential at its inner atoms. A glass's lie in the tails of its bands. The cell is neutral, so any charge on the defect comes from the electrodes, whose Fermi level sets it. Every value is for this cell's 10.5 × 10¹³ defects per cm², with no correction to a lone defect. Inside the oxide that density favours smaller charges, lowers a positive defect's levels and raises a negative one's. No value has vibrations or temperature.", "known_errors": "Against 10 measured barriers for electrons, in stacks with stoichiometric interfaces, HSE06 was 1.34 eV off on average (42% of their size), mostly too low. That failed our check, as it did no better between like cases than predicting no change. Against 8 measured barriers for electrons, in stacks with oxidised interfaces, HSE06 was 0.80 eV off on average (25% of their size), mostly too low. That failed our check, as it did no better between like cases than predicting no change. A defect's shift of the barrier had the measured sign in 9 of 9 cases in HSE06, as a median over sites, though 7 of those medians were under 0.1 eV. No formation energy or size of a shift was checked. Where this model's barriers differ from a real gate's, a defect inside the oxide can take another charge there, and its energy differs by about its charge times that. In r²SCAN, doubling the cell's area (at one k-point) lowered the formation energies of charged defects inside the oxide by 0.07 to 0.21 eV in HfO₂ (four cases, averaging 3.5% of their mean size) and by 0.4 to 0.5 eV in SiO₂ (three, 23%). It moved two in amorphous Al₂O₃ by −0.1 and +0.7 eV, the second of which had rebuilt the small cell's glass, and two at an interface by up to 0.06 eV. A harder search, from other random starts, agreed within 0.02 eV in 22 of 23 sampled cases, and lowered one O vacancy in a glass by 1.4 eV (23%). Both used only PET-MAD. Further starts from another learned potential lowered 5 of 50 cases by over 0.1 eV, by a median of 0.4 eV (19%) and up to 4.8, and the method says whether this case had those. No search annealed, so a lower form can still be missed, above all in a glass.", "notes": ["The values in HSE06 are of another structure than r²SCAN's lowest, which doesn't have the same rearrangement.", "In LAK charge +1 is only 0.23 eV higher, and may well be the lower for a lone defect.", "In r²SCAN charge +1 is only 0.14 eV higher, and may well be the lower for a lone defect.", "By a continuum model that is good to about a factor of two, with a charge of +1 its periodic copies raise the formation energy by roughly 0.4 eV, against a lone defect's between the same electrodes.", "With a free spin HSE06 makes a false magnet of this electrode (0.32 μB on its average atom), so its values here have no spin."], "conventions": "A formation energy exchanges atoms with Cl₂ molecules and O₂ molecules. Edges and peaks count from the Fermi level, and the near atoms' places from the defect, with z rising through the oxide from interface 1 to 2. The barrier runs from the Fermi level to the oxide's conduction edge, and HSE06's is for its own relaxed stack. The bands' shift fades towards a far electrode because the two are shorted. A peak is one in the density of Kohn–Sham states on the oxide's atoms near the defect, between −5 and +2.8 eV, and isn't a charge transition level. An orbital of both spins that lay wholly on those atoms would count as two states. The defect's charge state counts from the clean site, and is inferred from the count of electrons, the spin and the electrode's gain of Bader electrons, where those agree. Other charge states are given if they were found within 0.7 eV in r²SCAN, or 0.35 in HSE06. The electrode's gain is a tenth to four fifths of the charge, since the oxide's polarisation offsets part of it, and its outer layer can take part.", "the_site_in_the_clean_stack_in_r²SCAN": [{"atom": "O87", "bonds_angstrom": ["Si 1.61", "Si 1.63"], "bader_charge": -1.68}], "inferred_charge_state": {"HSE06": "+1", "LAK": "0", "r²SCAN": "0"}, "other_charge_states_found_eV_higher": {"LAK": {"+1": 0.23}, "r²SCAN": {"+1": 0.14}}, "electron_barrier_of_the_clean_interface_eV": {"LAK": 2.71, "r²SCAN": 2.99}, "agreement_of_the_functionals": {"formation_energy": "the same sign in all, with a spread of 0.64 eV, or 13% of its mean size"}, "relaxed_structure": {"HSE06": {"place": "9.1 Å from the electrode's outer plane at interface 1, in the amorphous SiO₂", "bonds_angstrom": {"Cl186": {"Si128": 1.98}}, "new_bonds_between_host_atoms_angstrom": {"O84–Si152": 1.81}, "largest_move_of_a_host_atom_angstrom": {"within 5 Å": 1.29, "beyond": 0.72}, "near_atoms_angstrom": {"Cl186": [0.0, 0.0, 0.0], "Si128": [-1.03, -1.52, 0.74], "O132": [1.91, 1.62, -0.87], "O159": [-1.11, -2.62, -0.43], "O93": [-2.53, -1.09, 1.08], "O98": [-0.37, -2.11, 2.06], "O177": [-0.06, 2.97, 0.69], "O154": [-1.39, 2.43, -1.61], "Si152": [-1.42, 2.99, -0.11], "Si117": [2.89, 1.71, 0.45], "O147": [2.91, 0.62, 1.64], "O99": [-2.55, 2.36, 0.83], "O120": [-1.72, 0.59, -3.58], "Si130": [1.03, 3.52, 1.77], "Si116": [2.48, 2.53, -2.1], "Si125": [-2.38, 1.86, -2.81], "O170": [2.49, 3.12, 1.15]}}, "r²SCAN": {"bonds_angstrom": {"Cl186": {"Si128": 2.0}}, "new_bonds_between_host_atoms_angstrom": {"O84–Si152": 1.63}, "broken_bonds_angstrom": {"O84–Si134": 3.44}, "largest_move_of_a_host_atom_angstrom": {"within 5 Å": 1.18, "beyond": 1.11}}}, "other_minima_without_the_electronic_search": {"HSE06": [{"eV_higher": 0.53, "bonded_to": "one Si"}], "r²SCAN": [{"eV_higher": 0.14, "bonded_to": "one Si"}, {"eV_higher": 0.32, "bonded_to": "two Si"}]}, "electrons": {"HSE06": {"oxide_edges_nearest_the_defect_in_the_clean_stack_eV": {"valence": -4.18, "conduction": 3.29}, "those_edges_as_the_layer_of_defects_shifts_them_eV": {"valence": -6.21, "conduction": 1.27}, "peaks_that_it_adds_in_that_gap": "none found", "bader_electrons_gained_by_the_electrode": 0.56, "bader_charges": {"Cl186": -0.77, "Si128": 3.29}, "their_changes_from_the_clean_stack": {"Si128": -0.06}, "shift_of_the_oxide's_bands_eV_by_distance_from_that_interface": {"5 Å": -1.64, "8 Å": -1.96, "12 Å": -1.87, "15 Å": -1.09, "17 Å": -0.62}}, "LAK": {"oxide_edges_nearest_the_defect_in_the_clean_stack_eV": {"valence": -3.48, "conduction": 2.73}, "those_edges_as_the_layer_of_defects_shifts_them_eV": {"valence": -3.51, "conduction": 2.71}, "peaks_that_it_adds_in_that_gap": "none found", "bader_electrons_gained_by_the_electrode": -0.01, "bader_charges": {"Cl186": -0.79, "Si128": 3.33}, "their_changes_from_the_clean_stack": {"Si128": -0.07}, "spin_on_the_near_atoms_muB": 0.1, "shift_of_the_oxide's_bands_eV_by_distance_from_that_interface": {"4 Å": 0.01, "7 Å": -0.01, "10 Å": -0.01, "14 Å": 0.01, "16 Å": 0.01}}, "r²SCAN": {"oxide_edges_nearest_the_defect_in_the_clean_stack_eV": {"valence": -3.34, "conduction": 3.02}, "those_edges_as_the_layer_of_defects_shifts_them_eV": {"valence": -3.36, "conduction": 3.01}, "peaks_that_it_adds_in_that_gap": "none found", "bader_electrons_gained_by_the_electrode": -0.01, "bader_charges": {"Cl186": -0.77, "Si128": 3.29}, "their_changes_from_the_clean_stack": {"Si128": -0.07}, "spin_on_the_near_atoms_muB": 0.1, "shift_of_the_oxide's_bands_eV_by_distance_from_that_interface": {"4 Å": 0.01, "7 Å": -0.01, "10 Å": -0.01, "14 Å": 0.02, "16 Å": 0.02}}}, "in_a_second_code": {"about": "r²SCAN single points in VASP at 600 eV, on the same structures and 2×2×1 mesh, with and without spin, and with its own molecules' energies and our DFT code's step to the denser mesh."}, "run_times": ["search of the defect's forms with the learned potential PET-MAD (185 atoms): 203 s on 16 vCPUs (AMD EPYC).", "relaxation with r²SCAN in our DFT code, 6 runs (185 atoms): 163 to 1,922 s each on 16 vCPUs (AMD EPYC, Intel Xeon).", "single point with r²SCAN in our DFT code, 2 runs (185 atoms): 195 to 492 s each on 16 vCPUs (AMD EPYC).", "relaxations with a learned potential, and not DFT (185 atoms): 14 s on one shared H100.", "single point with r²SCAN in our DFT code, 3 runs (185 atoms): 18 to 30 s each on one H100.", "relaxation with r²SCAN in our DFT code (185 atoms): 19 s on one H100.", "single point with HSE06 in our DFT code, 2 runs (185 atoms): 45 to 1,002 s each on one H200.", "single point with HSE06 in our DFT code, 2 runs (185 atoms): 46 to 47 s each on one H100.", "relaxation with HSE06 in our DFT code, 4 runs (185 atoms): 20 to 39 s each on one H100.", "single point with LAK in our DFT code (185 atoms): 747 s on 16 vCPUs (AMD EPYC).", "single point with LAK in our DFT code, 2 runs (185 atoms): 27 to 45 s each on one H100."]}